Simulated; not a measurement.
{"series": "surface segregation, as the face changes (dopant: Be; its sublattice: cation sites; crystal: GaN; cover: H)", "what_changes": "the face", "about": "These values are gathered from the members' own records, and the series may have further members that aren't given here. A pair of members is compared in the methods that have both. The methods disagree on it if two put it in opposite orders, each by more than any stated margin, and it's otherwise too close to tell if one is within that margin. Signs are counted likewise. A percentage is null where the mean size is within the margin. Agreement between methods doesn't show that they're right.", "quantities": [{"quantity": "the segregation energy from a deep layer to the lowest site in the outermost layer of the atoms that it replaces, with any cover left in place, in eV", "methods_and_checks": ["Plane-wave PAW DFT on slabs in the DFT code, with no zero-point terms. The structures were relaxed with r²SCAN+rVV10, and any other method is a single point on those. This sort of step missed our check against measurements. Against 6 measured segregation enthalpies on Si(001) and Ge(001), r²SCAN+rVV10 was off by 0.29 eV on average (53% of their mean size), and too low in 4. On the same structures the error was 0.30 eV (53%) in HSE06-D3(BJ), 0.26 eV (47%) in rev-vdW-DF2, 0.28 eV (51%) in RPBE. Of 9 differences over 0.3 eV between those cases, r²SCAN+rVV10 had the right sign in 8, and was off by 0.39 eV (72%) on average. The references are all one laboratory's, from growth that may not have reached equilibrium, and no compound was checked. RPBE has no dispersion term, so can put a state that dispersion binds, as it does a large adsorbed molecule, far too high. The methods' agreement is therefore also counted without it. "], "members": [{"member": "(000-1), with one top atom in four uncovered", "note": "Its own record lists a doubt. The program warned of one of its states in HSE06-D3(BJ).", "r²SCAN+rVV10": -0.93, "HSE06-D3(BJ)": -1.46, "rev-vdW-DF2": -0.63, "RPBE": -0.63}, {"member": "(0001), with one top atom in four uncovered", "note": "Its own record lists a doubt.", "r²SCAN+rVV10": -0.56, "HSE06-D3(BJ)": -0.6, "rev-vdW-DF2": -0.54, "RPBE": -0.59}, {"member": "(0001)-2×2 with N adatoms", "note": "Its own record lists a doubt.", "r²SCAN+rVV10": -0.79, "HSE06-D3(BJ)": -1.36, "rev-vdW-DF2": -0.36, "RPBE": -0.41}], "agreement": {"margin": 0.03, "all methods but RPBE": {"on_each_member's_sign": {"agree": 3, "disagree": 0}, "on_each_pair's_order": {"agree": 2, "disagree": 1}}, "all methods": {"on_each_member's_sign": {"agree": 3, "disagree": 0}, "on_each_pair's_order": {"agree": 2, "disagree": 1}}, "HSE06-D3(BJ) against r²SCAN+rVV10": {"on_each_member's_sign": {"agree": 3, "disagree": 0}, "on_each_pair's_order": {"agree": 3, "disagree": 0}, "mean_difference": -0.38, "mean_absolute_difference_as_percent_of_the_mean_size": 50.0, "mean_absolute_difference_in_changes_between_members_as_percent_of_their_mean_size": 143.2}, "rev-vdW-DF2 against r²SCAN+rVV10": {"on_each_member's_sign": {"agree": 3, "disagree": 0}, "on_each_pair's_order": {"agree": 2, "disagree": 1}, "mean_difference": 0.25, "mean_absolute_difference_as_percent_of_the_mean_size": 32.9, "mean_absolute_difference_in_changes_between_members_as_percent_of_their_mean_size": 110.8}, "RPBE against r²SCAN+rVV10": {"on_each_member's_sign": {"agree": 3, "disagree": 0}, "on_each_pair's_order": {"agree": 2, "disagree": 1}, "mean_difference": 0.217, "mean_absolute_difference_as_percent_of_the_mean_size": 31.1, "mean_absolute_difference_in_changes_between_members_as_percent_of_their_mean_size": 110.8}}}, {"quantity": "the segregation energy from a deep layer to the lowest site in the second outermost layer of the atoms that it replaces, with any cover left in place, in eV", "methods_and_checks": ["Plane-wave PAW DFT on slabs in the DFT code, with no zero-point terms. The structures were relaxed with r²SCAN+rVV10, and any other method is a single point on those. This sort of step missed our check against measurements. Against 6 measured segregation enthalpies on Si(001) and Ge(001), r²SCAN+rVV10 was off by 0.29 eV on average (53% of their mean size), and too low in 4. On the same structures the error was 0.30 eV (53%) in HSE06-D3(BJ), 0.26 eV (47%) in rev-vdW-DF2, 0.28 eV (51%) in RPBE. Of 9 differences over 0.3 eV between those cases, r²SCAN+rVV10 had the right sign in 8, and was off by 0.39 eV (72%) on average. The references are all one laboratory's, from growth that may not have reached equilibrium, and no compound was checked. RPBE has no dispersion term, so can put a state that dispersion binds, as it does a large adsorbed molecule, far too high. The methods' agreement is therefore also counted without it. "], "members": [{"member": "(000-1), with one top atom in four uncovered", "note": "Its own record lists a doubt. The program warned of one of its states in HSE06-D3(BJ).", "r²SCAN+rVV10": -0.19, "HSE06-D3(BJ)": -0.62, "rev-vdW-DF2": 0.0, "RPBE": 0.0}, {"member": "(0001), with one top atom in four uncovered", "note": "Its own record lists a doubt.", "r²SCAN+rVV10": -0.04, "HSE06-D3(BJ)": -0.06, "rev-vdW-DF2": -0.04, "RPBE": -0.05}, {"member": "(0001)-2×2 with N adatoms", "note": "Its own record lists a doubt.", "r²SCAN+rVV10": -0.63, "HSE06-D3(BJ)": -1.1, "rev-vdW-DF2": -0.39, "RPBE": -0.69}], "agreement": {"margin": 0.03, "all methods but RPBE": {"on_each_member's_sign": {"agree": 2, "disagree": 0, "too_close_to_tell": 1}, "on_each_pair's_order": {"agree": 2, "disagree": 1}}, "all methods": {"on_each_member's_sign": {"agree": 2, "disagree": 0, "too_close_to_tell": 1}, "on_each_pair's_order": {"agree": 2, "disagree": 1}}, "HSE06-D3(BJ) against r²SCAN+rVV10": {"on_each_member's_sign": {"agree": 3, "disagree": 0}, "on_each_pair's_order": {"agree": 3, "disagree": 0}, "mean_difference": -0.307, "mean_absolute_difference_as_percent_of_the_mean_size": 107.0, "mean_absolute_difference_in_changes_between_members_as_percent_of_their_mean_size": 76.3}, "rev-vdW-DF2 against r²SCAN+rVV10": {"on_each_member's_sign": {"agree": 2, "disagree": 0, "too_close_to_tell": 1}, "on_each_pair's_order": {"agree": 2, "disagree": 1}, "mean_difference": 0.143, "mean_absolute_difference_as_percent_of_the_mean_size": 50.0, "mean_absolute_difference_in_changes_between_members_as_percent_of_their_mean_size": 40.7}, "RPBE against r²SCAN+rVV10": {"on_each_member's_sign": {"agree": 2, "disagree": 0, "too_close_to_tell": 1}, "on_each_pair's_order": {"agree": 2, "disagree": 1}, "mean_difference": 0.04, "mean_absolute_difference_as_percent_of_the_mean_size": 30.2, "mean_absolute_difference_in_changes_between_members_as_percent_of_their_mean_size": 42.4}}}]}